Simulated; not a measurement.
{"film": "amorphous InGaZnO₄", "defect": "an oxygen vacancy", "method": "Plane-wave PAW DFT in VASP 6.6.1, with the potentials In_d, Ga_d_GW, Zn, O and H, at 450 eV, in a periodic amorphous cell of about 72 metal atoms, made self-consistent at the one k-point (¼, ¼, ¼). Each run begins with a rough one in PBEsol, which in a charged cell gives a BRMIX warning, as it starts from neutral atoms. Every run is a single point at a structure that r²SCAN relaxed in our DFT code, in a cell that a learned potential had quenched. A defect's structure is a minimum from a search about one site. It needn't be the lowest there, nor its charge the stable one. The cell has one defect for about 100 O, and a uniform background cancels any charge. Its O are matched to the perfect film's by the least movement, which also names any vacant site, and a distance from the defect is from the nearest of that site and its H. r²SCAN and LAK are meta-GGAs, and HSE06 is a screened hybrid. A shift is a core electron's binding energy, as XPS sees it, less its element's mean in the perfect cell. An initial-state shift has no hole, and is that of the depth of r²SCAN's 1s level, for the metals too. A shift with the hole comes from the cost in total energy of taking an electron from one atom's O 1s, In 3d, Ga 2p or Zn 2p shell and out of the cell, while the valence electrons relax, without spin, and the atoms and the other core electrons are held. That cost less the 1s level's depth is set against its mean over eight O, or two atoms of that metal, drawn at random from the perfect cell, and the difference is added to the initial-state shift. A defect's cell is aligned with the perfect one on the levels of the half of the atoms that lie furthest from the defect. The atoms described are any hydroxyl's O, the nearest metal to any H on metal and, where electrons are trapped, the nearby metal or pair of metals whose spheres gain most s electrons in r²SCAN. Beside an H, those must also match the metals that hold the electrons in our DFT code. If that leaves no O or no metal, the most changed one is added, which is that within 4 Å whose 1s level the defect moves most, up or down. In, Ga and Zn count as bonded to O within 2.65, 2.35 and 2.5 Å, and to H within 2.45, 2.2 and 2.25, and H to O within 1.3.", "film's_making": "The film is modelled by 8 cubic, periodic and stoichiometric cells of 168 atoms, with no surface and no hydrogen of their own. A learned potential cooled each from a melt, at 10 K/ps from 1,900 to 700 K, at no pressure. r²SCAN relaxed the cells to zero pressure, though a cube keeps a shear stress of about 1 GPa, and aged them: it put a vacancy (neutral, and +2) or a proton at each O, or a hydride beside each metal atom, relaxed, undid that and relaxed again, and kept any form that was over 0.04 eV lower with no O–O or metal–metal bond. A wider search can still find lower ones. A sputtered or ALD film isn't made so, and its structure may differ.", "known_errors": "An initial-state shift can have the wrong sign beside a defect: in our first 450 or so defects, r²SCAN's hole added 0.4 to 1.0 eV at a hydroxyl, and took 0.3 to 1.0 eV from a metal with trapped electrons, 0.2 ± 0.1 from a hydride's metal and 0.1 ± 0.2 from an O beside a vacancy. Beside a charged defect that was alone, with no free carriers, the shifts would be roughly 0.2 eV higher for each positive charge and lower for each negative one, which can be 100% of them, and that isn't added. The few drawn atoms leave the zero of the shifts with a hole unsure by about 0.04 eV, or 8% of a shift of 0.5 eV. In five defects' cells, a cutoff of 600 eV or four k-points moved r²SCAN's shifts by at most 0.01 eV, or 2% of their mean size. Between gases, such shifts were within about 5% of those of PySCF with all electrons, though each metal had only two or three gases. No larger cell was tried, and no second code has repeated a film.", "lab_check": "Against hydroxyls' measured O 1s shifts in eight crystalline hydroxides and oxyhydroxides, r²SCAN's were 14% (0.16 eV) off on average, mostly too small, which passes our bar of 25%. LAK's and HSE06's were 12% off. In amorphous InGaZnO₄, ZnGa₂O₄ and ZnAl₂O₄, seven separations of O 1s from a metal's line, less the same in that metal's own oxide, were 92% (0.23 eV) off in r²SCAN, which misses that bar, though the sources themselves scatter by 0.1 to 0.3 eV. The shifts of metal–metal bonds in GaSe and InSe had the right sign and were 33% too small, but are too few for a test. No shift at a vacancy or a hydride was checked.", "series": "XPS shifts: oxygen vacancies in amorphous InGaZnO₄", "cell": {"name": "cell 5, site 102", "atoms_with_no_defect": "In24 Ga24 Zn24 O96", "side_Å": 12.84, "film's_density_g/cm³": 5.84}, "charge": "+2", "metals_about_the_vacant_site_in_the_perfect_film": "InGa2Zn", "atoms_within_4_Å_of_the_defect_or_described_below,_by_their_numbers_in_this_cell,_xyz_in_Å": "the vacant site: 0.00 0.00 0.00; In 10: 1.00 -1.78 -1.12; Zn 60: 1.40 -0.11 1.88; Ga 44: -2.24 -0.28 -0.76; O 95: -1.14 -1.97 -0.79; O 140: 1.76 1.56 0.79; O 91: 1.49 0.12 -2.00; Ga 29: 1.80 1.67 -1.01; O 130: -0.16 -1.39 2.27; O 132: 2.40 -1.28 0.47; O 93: -2.36 1.51 -0.21; Ga 30: -1.30 -2.28 1.18; O 118: -2.64 -0.99 1.08; O 136: -1.66 0.37 -2.50; Zn 66: -1.36 0.10 2.89; O 161: 0.43 2.74 -1.69; O 77: 0.31 1.23 3.06; Zn 52: 0.08 0.34 -3.46; O 143: 0.93 -3.42 0.25; Ga 32: 0.37 2.94 2.37; In 2: -1.95 2.47 -2.25; O 76: -0.75 3.68 1.04", "about_this_form": ["The film doesn't go back once this defect is undone, so its changes include a lasting rearrangement."], "atoms": [{"line": "O 1s of atom 95", "is": "the most changed O within 4 Å", "neighbours_(and_how_many_O_each_metal_has)": "Ga at 1.96 Å (4 O), Ga at 2.00 Å (4 O), Ga at 2.02 Å (5 O), In at 2.17 Å (5 O)", "from_the_defect_Å": 2.41, "in_the_perfect_film": "Ga at 1.85 Å (4 O), Ga at 1.95 Å (5 O), Ga at 2.14 Å (6 O), In at 2.17 Å (6 O)", "moved_from_there_Å": 0.22, "initial-state_shift_in_r²SCAN_eV": 1.1, "of_which_the_change_from_the_perfect_film_eV": 0.76, "shift_with_the_hole_eV": {"r²SCAN": 1.04, "LAK": 1.05, "HSE06": 1.09}}, {"line": "Ga 2p of atom 44", "is": "the most changed metal within 4 Å", "neighbours": "O at 1.86, 1.88, 1.95, 2.01 and 2.02 Å; nearest metal Zn at 2.79 Å", "from_the_defect_Å": 2.38, "in_the_perfect_film": "O at 1.92, 1.93, 1.99, 2.01, 2.06 and 2.14 Å; nearest metal Ga at 2.92 Å", "moved_from_there_Å": 0.41, "initial-state_shift_in_r²SCAN_eV": -0.11, "of_which_the_change_from_the_perfect_film_eV": 0.35, "shift_with_the_hole_eV": {"r²SCAN": -0.11, "LAK": -0.1, "HSE06": -0.11}}], "other_atoms_within_4_Å": {"columns": "the atom (and its neighbours), its distance from the defect in Å, its initial-state shift in r²SCAN, and the change in that from the perfect film, in eV", "rows": ["In 10 (5 O, was 6 O) 2.33 0.29 0.31", "Zn 60 (5 O, was 6 O) 2.35 -0.27 -0.07", "O 140 (GaZn2, was GaZn3) 2.48 0.02 0.06", "O 91 (InGaZn2) 2.50 0.49 0.48", "Ga 29 (4 O) 2.66 0.13 0.19", "O 130 (GaZn2, was Ga2Zn2) 2.67 -0.18 -0.25", "O 132 (InGaZn2) 2.76 0.38 0.43", "O 93 (InGa2) 2.81 -0.31 0.25", "Ga 30 (4 O, was 5 O) 2.88 0.26 -0.14", "O 118 (Ga2Zn2) 3.02 -0.23 0.06", "O 136 (In2GaZn) 3.02 -0.15 0.18", "Zn 66 (5 O) 3.19 0.02 -0.05", "O 161 (InGa2Zn, was Ga2Zn) 3.25 0.19 -0.40", "O 77 (GaZn3) 3.32 -0.01 -0.47", "Zn 52 (4 O) 3.47 0.08 -0.02", "O 143 (In2Ga, was In2Ga2) 3.56 0.02 -0.13", "Ga 32 (4 O) 3.79 0.00 -0.32", "In 2 (6 O, was 5 O) 3.87 -0.45 -0.06", "O 76 (InGa2) 3.90 0.21 -0.22"]}, "initial-state_shifts_in_r²SCAN_of_the_cell's_95_O": {"mean_change_from_the_perfect_film_of_the_12_within_4_Å_eV": 0.06, "greatest_eV": {"here": 1.1, "at_the_same_sites_in_the_perfect_film": 0.68}, "number_over_+0.8_eV": {"here": 2, "at_the_same_sites_in_the_perfect_film": 0}}, "rough_addition_to_the_shifts_beside_the_defect_if_it_were_alone,_with_no_background_or_free_carriers,_as_a_point_charge_in_the_film's_calculated_static_permittivity_eV": 0.4, "mean_seconds_for_one_hole_on_16_vCPUs,_with_the_last_two_starting_from_r²SCAN's_orbitals": {"the start in PBEsol": 220, "r²SCAN": 380, "LAK": 405, "HSE06": 2640}, "run_times": ["r²SCAN ground state, with core levels and field gradients, in VASP, 2 runs (167 to 168 atoms): 502 to 988 s each on 16 vCPUs (AMD EPYC, Intel Xeon).", "single points with a core hole in r²SCAN, then LAK, then HSE06, in VASP, 2 runs (167 atoms): 2,880 to 4,413 s each on 16 vCPUs (AMD EPYC, Intel Xeon).", "LAK ground state, with core levels and field gradients, in VASP (167 atoms): 964 s on 16 vCPUs (Intel Xeon).", "HSE06 ground state, with core levels and field gradients, in VASP (167 atoms): 3,110 s on 16 vCPUs (AMD EPYC)."]}